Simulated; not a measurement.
{"formula": "SrIrIn2", "space_group": "Cmcm", "property": "Raman spectrum", "method": {"name": "harmonic modes at Γ, from force constants by perturbation theory in r²SCAN", "program": "The DFT code, with our own scripts for the modes and their symmetries", "known_error": "In our tests on 8 metals, half of 23 measured Raman lines were met within 2.1%, but three were 13 to 15% off."}, "notes": ["The lines' areas aren't calculated.", "The k-points can move a metal's low modes far: in our tests a denser mesh raised one by half in one metal, and made a large imaginary one real in another.", "The values leave out spin–orbit coupling."], "caution": "Some of these results are doubtful; see the notes after them.", "structure": {"cell": {"a": 4.398, "b": 11.091, "c": 7.96}, "sites": [["Sr", "4c", 0, 0.0593, 0.25], ["Ir", "4c", 0, 0.7814, 0.25], ["In", "8f", 0, 0.3429, 0.054]], "relaxed_in": "r²SCAN", "starting_structure": "a calculated one from the Materials Project"}, "values": {"lines_allowed_by_symmetry": 12, "strongest_line_cm-1": null, "strongest_line_percent_of_area": null, "strongest_line_efficiency_1e-9_per_cm_per_sr": null, "total_efficiency_1e-9_per_cm_per_sr": null, "lines": [{"frequency_cm-1": 72, "symmetry": "Ag", "kinetic_energy_and_motion": "Ir 70%, Sr 18%"}, {"frequency_cm-1": 76, "symmetry": "B1g", "kinetic_energy_and_motion": "Ir 69%, In 25%"}, {"frequency_cm-1": 88, "symmetry": "B3g", "kinetic_energy_and_motion": "In 75%, Ir 21%"}, {"frequency_cm-1": 95, "symmetry": "B1g", "kinetic_energy_and_motion": "Sr 93%"}, {"frequency_cm-1": 96, "symmetry": "B3g", "kinetic_energy_and_motion": "Sr 39%, In 35%, Ir 26%"}, {"frequency_cm-1": 99, "symmetry": "Ag", "kinetic_energy_and_motion": "In 61%, Ir 22%, Sr 17%"}, {"frequency_cm-1": 127, "symmetry": "B3g", "kinetic_energy_and_motion": "Sr 57%, In 35%"}, {"frequency_cm-1": 134, "symmetry": "B2g", "kinetic_energy_and_motion": "In 100%"}, {"frequency_cm-1": 135, "symmetry": "Ag", "kinetic_energy_and_motion": "In 55%, Sr 45%"}, {"frequency_cm-1": 137, "symmetry": "B3g", "kinetic_energy_and_motion": "In 55%, Ir 45%"}, {"frequency_cm-1": 153, "symmetry": "B1g", "kinetic_energy_and_motion": "In 75%, Ir 24%"}, {"frequency_cm-1": 157, "symmetry": "Ag", "kinetic_energy_and_motion": "In 72%, Sr 20%"}], "optical_modes_by_where_symmetry_allows_them": {"Raman": "4Ag + 3B1g + B2g + 4B3g", "infrared": "3B1u + 3B2u + 2B3u", "neither Raman nor infrared": "Au"}}, "ground_state": {"method": "r²SCAN", "program": "dft", "energy_above_hull_meV_per_atom": 0, "magnetic_order": "none"}, "notes_on_the_results": {"notes": ["In r²SCAN the crystal has no gap, so any laser would be in resonance.", "A separate calculation of its harmonic spectrum, by frozen waves, found no imaginary mode at its own wavevectors."]}, "run_times": {"this_property": ["r²SCAN DFPT Γ-point phonons with their ground state (8 atoms, 540 k-points): 8.4 min on 16 vCPUs (AMD EPYC)."]}}